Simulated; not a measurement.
{"formula": "YMnFeO5", "space_group": "Pbam", "property": "dielectric response", "method": {"name": "r²SCAN+U (U = 1.7 eV on Mn and 2.5 eV on Fe) finite displacements for the vibrations and the Born charges, by forces and Berry phases, and HSE06 perturbation theory for the electronic permittivity, at 0 K, in its magnetic order", "program": "dft", "known_error": "In our tests of this method on magnetic insulators in which HSE06 gave a value, most of them with a U, the electronic permittivity was typically 5% from the measured one (12 crystals, whose mean errors reached 10%), and the static one typically 7% (15, many measured at room temperature, whose mean errors reached 21%)."}, "notes": ["Perturbation theory here doesn't take r²SCAN with spin, so the electronic permittivity is HSE06's, on the same structure.", "The indices and the reflectance, at normal incidence, hold well below the gap and above the vibrations, and the polarisability is by Clausius and Mossotti's relation. A single permittivity is a mean over directions, and the single index and the reflectance follow from the mean electronic permittivity. The principal indices are listed lowest first, and the birefringence is their spread.", "Tensors have x along a and y in the plane of a and b, and a Born tensor is that of the atom at its site's listed position, with a row for each direction of the field. An element's sites are numbered in the structure's order.", "The listed frequencies are harmonic, at Γ and transverse, with each degenerate set given once. Stability away from Γ wasn't calculated.", "The remaining notes are on the crystal's structure and ground state.", "In our tests on oxides, the gap in r²SCAN with a U missed measured ones by 0.5 eV on average, and was about as often too wide as too narrow.", "r²SCAN+U can choose the wrong magnetic order, or give one to a crystal that really has none."], "caution": "Some of these results are doubtful; see the notes after them.", "values": {"static_permittivity": 15.2, "electronic_permittivity": 5.28, "ionic_permittivity": 9.9, "refractive_index": 2.3, "principal_refractive_indices": [2.145, 2.362, 2.379], "birefringence": 0.234, "reflectance_below_the_gap": 0.155, "electronic_polarisability_Å3_per_formula_unit": 12.4, "static_permittivity_tensor": [[12.6, 0, 0], [0, 17.2, 0], [0, 0, 15.7]], "electronic_permittivity_tensor": [[4.6, 0, 0], [0, 5.66, 0], [0, 0, 5.58]], "born_charges_e": [{"site": "Y", "mean": 3.9, "tensor": [[4.13, 0.48, 0], [0.37, 3.84, 0], [0, 0, 3.74]]}, {"site": "Mn", "mean": 4.22, "tensor": [[2.73, -0.57, 0], [-0.59, 4.42, 0], [0, 0, 5.52]]}, {"site": "Fe", "mean": 3.63, "tensor": [[3.06, -0.22, 0], [0.14, 4.47, 0], [0, 0, 3.36]]}, {"site": "O1", "mean": -2.51, "tensor": [[-1.79, -0.1, 0], [-0.34, -2.99, 0], [0, 0, -2.74]]}, {"site": "O2", "mean": -2.16, "tensor": [[-1.68, -0.15, 0], [-0.14, -1.86, 0], [0, 0, -2.92]]}, {"site": "O3", "mean": -2.34, "tensor": [[-2.79, -0.88, 0], [-1.02, -1.32, 0], [0, 0, -2.91]]}, {"site": "O4", "mean": -2.38, "tensor": [[-1.82, 0.54, -0.04], [0.51, -3.28, 0.56], [0.11, 0.41, -2.03]]}], "infrared_active_frequencies_cm-1": [108, 125, 165, 167, 178, 188, 190, 208, 216, 272, 280, 289, 305, 330, 338, 364, 368, 382, 396, 405, 436, 439, 462, 467, 480, 481, 540, 546, 549, 578, 599, 628, 628, 642, 725, 741], "permittivity_that_each_adds": [0.02, 0.02, 0.4, 0.51, 0.05, 0.47, 0.08, 0.05, 0.54, 0.39, 0.42, 0.43, 0.04, 0.43, 0.09, 0.52, 0.21, 0.08, 0.02, 0.6, 1.92, 0.05, 0.83, 0.54, 0.47, 0.03, 0.01, 0.06, 0.01, 0.01, 0.02, 0.2, 0.28, 0.04, 0.0, 0.06], "other_optical_frequencies_cm-1": [130, 137, 140, 144, 148, 178, 179, 189, 210, 211, 217, 220, 228, 234, 246, 249, 265, 281, 291, 303, 305, 308, 311, 316, 340, 341, 348, 385, 386, 402, 407, 433, 435, 436, 447, 454, 463, 466, 483, 491, 498, 505, 519, 520, 532, 534, 540, 572, 584, 590, 598, 626, 638, 652, 693, 773, 782], "highest_polar_longitudinal_frequency_cm-1": 780}, "structure": {"cell": {"a": 7.28, "b": 8.53, "c": 5.704}, "sites": [["Y", "4g", 0.1333, 0.3312, 0], ["Mn", "4e", 0, 0, 0.2502], ["Fe", "4h", 0.1092, 0.6465, 0.5], ["O", "4f", 0, 0.5, 0.2656], ["O", "4g", 0.1602, 0.0575, 0], ["O", "4h", 0.1495, 0.0686, 0.5], ["O", "8i", 0.1049, 0.7977, 0.2409]], "relaxed_in": "r²SCAN+U (U = 1.7 eV on Mn and 2.5 eV on Fe)", "starting_structure": "a calculated one from the Materials Project"}, "ground_state": {"method": "r²SCAN+U", "program": "dft", "energy_above_hull_meV_per_atom": 0, "magnetic_order": "ferrimagnetic"}, "notes_on_the_results": {"notes": ["Of the 9.90 that the ions add to the mean permittivity, 1.92 comes from the vibration at 436 cm⁻¹ (kinetic energy 65% O and 26% Fe) and 0.83 from that at 462 cm⁻¹ (80% O and 17% Mn). The lowest vibration that adds 0.1 or more is at 165 cm⁻¹ (41% Mn, 30% Y and 22% O), and adds 0.40. The polar vibrations' mean frequency, weighted by what each adds and taken over inverse squares, is 294 cm⁻¹.", "The lowest optical vibration's kinetic energy is 34% O, 31% Y, 24% Mn and 11% Fe, and the highest one's 94% O.", "Where the gap without exact exchange is narrow or closed, as it is here, HSE06's electronic permittivity can be far off.", "The structure's symmetry forbids piezoelectricity.", "For comparison, the crystal was relaxed again and calculated wholly in PBEsol, with a U of 3.5 eV on Fe and 3.9 eV on Mn. Its volume there is 0.9% smaller. Its gap on the k-mesh is then 0.82 eV. That gives a mean electronic permittivity of 6.49 and a static one of 16.5, with the lowest vibration at 105 cm⁻¹. That relaxation, and any run in PBEsol with phonons or Berry phases, count in this record's times, but not in its values."]}, "run_times": {"this_property": ["r²SCAN+U finite-difference Γ-point phonons with their ground state (32 atoms, 48 k-points, spin-polarised): 19 min on 16 vCPUs (Intel Xeon).", "r²SCAN+U single point with Berry-phase polarisation, 29 runs (32 atoms, 80 k-points, spin-polarised): 41 s to 1.8 min each on 16 vCPUs (Intel Xeon), summing to 37 min.", "HSE06 single point (32 atoms, 18 k-points, spin-polarised): 93 s on 16 vCPUs (Intel Xeon).", "HSE06 DFPT permittivity and Born charges with their ground state (32 atoms, 18 k-points, further k-points of its own for the field's response, spin-polarised): 19 min on 32 vCPUs (Intel Xeon).", "PBEsol+U single point (32 atoms, 24 k-points, spin-polarised): 24 s on 4 vCPUs (Intel Xeon).", "PBEsol+U single point, 2 runs (32 atoms, spin-polarised): 28 s (120 k-points) and 42 s (128 k-points) on 16 vCPUs (Intel Xeon).", "PBEsol+U relaxation (32 atoms, 60 k-points, spin-polarised, 6 steps): 42 s on 16 vCPUs (Intel Xeon).", "PBEsol+U single point with band energies, 3 runs (32 atoms, 120 k-points, spin-polarised): from 32 s (bands at 7 k-points) to 74 s (bands at 91 k-points) on 16 vCPUs (Intel Xeon), summing to 2.4 min.", "PBEsol+U DFPT Γ-point phonons, permittivity and Born charges with their ground state (32 atoms, 48 k-points, further k-points of its own for the field's response, spin-polarised): 11 min on 16 vCPUs (Intel Xeon).", "Together these used 30 vCPU-hours."]}}